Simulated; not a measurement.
{"formula": "Ba4RhO6", "space_group": "R-3c", "property": "a calculation that gave no result", "of": {"calculation": "the phonons' Boltzmann equation", "settings": {"functional": "r2SCAN", "temperature": 300, "grain": 100}}, "method": {"name": "the phonons' Boltzmann equation, for the crystal as relaxed in r²SCAN", "program": "dft"}, "notes": ["The remaining notes are on the crystal's structure and ground state.", "r²SCAN can choose the wrong magnetic order, or give one to a crystal that really has none."], "caution": "The crystal's structure or ground state is in some doubt; see the notes after the results.", "structure": {"cell": {"a": 10.223, "c": 12.652}, "sites": [["Ba", "6a", 0, 0, 0.25], ["Ba", "18e", 0.3691, 0, 0.25], ["Rh", "6b", 0, 0, 0], ["O", "36f", 0.0219, 0.176, 0.4064]], "relaxed_in": "r²SCAN", "starting_structure": "a calculated one from the Alexandria database"}, "ground_state": {"method": "r²SCAN", "program": "dft", "energy_above_hull_meV_per_atom": 0, "magnetic_order": "antiferromagnetic"}, "notes_on_the_results": {"notes": ["The conductivity isn't settled, since in 1 of the first 2 pairs of displaced supercells the electrons settled with other magnetic moments than the crystal's at rest.", "The remaining notes are on the crystal's structure and ground state.", "A distortion to a lower symmetry strains the crystal by up to 0.5% and shifts atoms by up to 0.05 Å, which is averaged out in the structure that is given.", "Without a U, the gap in r²SCAN of a compound with moments on an open d shell can be several times too narrow.", "The ground state leaves out spin–orbit coupling, which is strong on Rh, and can change or remove the moments, and with them the order and any gap."]}, "run_times": {"this_calculation": ["Drawing of randomly displaced supercells: 2 s on 4 vCPUs (AMD EPYC).", "r²SCAN single point, 4 runs (spin-polarised): from 7.7 min (132 atoms, 12 k-points) to 21 min (220 atoms, 2×2×2 k-mesh) on 16 vCPUs (AMD EPYC), summing to 50 min.", "Together these used 13 vCPU-hours."]}}